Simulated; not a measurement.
{"formula": "RbCoNpS3", "space_group": "P2_1/m", "property": "band gap", "method": {"name": "HSE06, without phonons or spin–orbit coupling", "program": "dft", "known_error": "We have no test on such magnets, and in our tests on four magnetic dioxides of actinides HSE06 missed the measured gap by 0.3 eV on average."}, "notes": ["Whether the gap is direct is judged in the zone of the magnetic cell, which is twice as large as the crystal's primitive cell and folds its bands.", "HSE06 can open a false gap in a magnetic chalcogenide, pnictide or intermetallic compound of V, Cr, Fe, Co or Ni that is really a metal, or make a real gap far too wide: in one of our tests three times the measured one.", "Spin–orbit coupling, which is left out, splits a partly filled f shell, and may change this gap markedly.", "The remaining notes are on the crystal's structure and ground state.", "A partly filled 5f shell has several states in r²SCAN, and a calculation can end in one that is up to 0.1 eV per atom above the lowest, with another gap and another ranking of the magnetic orders.", "The ground state's moments on neptunium are the spins alone, without the orbital moments that spin–orbit coupling brings. The real moments on neptunium, and their order, may be quite different, or they may vanish.", "r²SCAN puts the filled 5f levels of neptunium too high and the empty ones too low, so the real gap may be much wider than r²SCAN's.", "r²SCAN+rVV10 can choose the wrong magnetic order, or give one to a crystal that really has none."], "caution": "The crystal's structure or ground state is in some doubt; see the notes after the results.", "structure": {"cell": {"a": 9.014, "b": 3.956, "c": 9.221, "beta": 109}, "sites": [["Rb", "2e", 0.2057, 0.25, 0.2414], ["Co", "2e", 0.0765, 0.25, 0.5992], ["Np", "2e", 0.6789, 0.25, 0.1588], ["S", "2e", 0.1205, 0.25, 0.8581], ["S", "2e", 0.5365, 0.25, 0.8448], ["S", "2e", 0.8142, 0.25, 0.4653]], "relaxed_in": "r²SCAN+rVV10", "starting_structure": "a calculated one from the Alexandria database"}, "values": {"band_gap_eV": 0.83, "gap_type": "indirect", "least_direct_gap_eV": 0.89, "band_gap_with_spin_orbit_eV": null}, "ground_state": {"method": "r²SCAN+rVV10", "program": "dft", "energy_above_hull_meV_per_atom": 18, "band_gap_eV": 0.27, "band_gap_with_spin_orbit_eV": 0.28, "magnetic_order": "antiferromagnetic"}, "notes_on_the_results": {"notes": ["HSE06 with spin–orbit coupling isn't set up here for magnets. The change that the coupling makes in r²SCAN+rVV10 would leave a gap of 0.84 eV, but what it does to this partly filled shell there needn't hold in HSE06.", "The remaining notes are on the crystal's structure and ground state.", "In its magnetic order, a distortion shifts atoms by up to 0.02 Å, which is averaged out in the structure that is given."]}, "run_times": {"this_property": ["HSE06 single point with band energies, with its SCF unconverged, 2 runs (24 atoms, 12 k-points, bands at 6 k-points, spin-polarised): 2.8 to 3.1 min each on 32 vCPUs (Intel Xeon).", "PBEsol+U single point, 2 runs (24 atoms, 8 k-points, spin-polarised): 1.9 to 5.7 min each on 4 vCPUs (Intel Xeon).", "PBEsol+U search for the lowest filling of the orbitals (24 atoms, 8 k-points, spin-polarised, light settings): 17 min on 4 vCPUs (Intel Xeon).", "HSE06 single point with band energies, 2 runs (24 atoms, 12 k-points, spin-polarised): 61 min (bands at 6 k-points) and 68 min (bands at 7 k-points) on 32 vCPUs (Intel Xeon).", "Together these used 74 vCPU-hours."]}}